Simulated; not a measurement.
{"formula": "PtTe", "space_group": "R-3m", "property": "dilute substitutional solute", "of": {"solute": "In"}, "method": {"name": "r²SCAN+rVV10 supercell, relaxed in a fixed cell and corrected for its strain", "program": "dft", "known_error": "In pure non-magnetic metals, plain r²SCAN missed 22 measured heats of solution by 0.13 eV on average and up to 0.5, 32 changes of volume by 0.6 Å³ and up to 3.8, with transition metals' the worst, and 18 bindings with a vacancy by 0.07 eV and up to 0.2, and all three heats at saturation were 0.3 to 0.7 eV too high; no compound was checked."}, "notes": ["One atom of In took the place of one of Te or Pt in a supercell of 48 atoms that repeats every 10.7 Å, and the atoms were relaxed in the fixed cell. Each of two unlike sites was calculated.", "The values leave out spin–orbit coupling."], "caution": "The crystal's structure or ground state is in some doubt; see the notes after the results.", "values": {"replaces": "Te", "heat_of_solution_from_its_element_eV": -0.4, "chemical_potential_of_the_replaced_atom_for_that_heat_from_its_element_eV": -0.73, "heat_of_solution_at_saturation_eV": 1.19, "change_of_volume_Å3_per_solute_atom": -1.3}, "structure": {"cell": {"a": 3.964, "c": 20.212}, "sites": [["Pt", "6c", 0, 0, 0.1301], ["Te", "6c", 0, 0, 0.4024]], "relaxed_in": "r²SCAN+rVV10", "starting_structure": "a measured one from the Crystallography Open Database"}, "ground_state": {"method": "r²SCAN+rVV10", "program": "dft", "energy_above_hull_meV_per_atom": 0, "magnetic_order": "none"}, "notes_on_the_results": {"notes": ["Its heat of solution on Te is −0.40 eV, counted from fcc In (space group Fm-3m), so dissolving it gives off heat. That is for the growth of the host that favours the solute most, with a chemical potential, counted from the element at 0 K, of −0.73 eV for Te, in equilibrium with elemental Pt. The heat would be 0.62 eV on Pt, in the growth that favours each. So those differences needn't be site preferences. The In prefers the site of Te to that of Pt by 1.11 eV where the host is grown poorest in Te, and the site of Te to that of Pt by 0.94 eV where it is poorest in Pt. At saturation the heat on Te is 1.19 eV, with chemical potentials, counted from the elements at 0 K, of −1.51 eV for In and −0.65 eV for Te, in equilibrium with solid Pt₃Te₄ from the Materials Project and solid Pt₃In from the Materials Project. The higher the heat at saturation, the less dissolves.", "With the In on Te, relaxing moves the nearest atoms: 3 Pt by 0.05 Å outwards on average. The In ends 0.05 Å off the site, and as nearest neighbours has 3 Pt at 2.68 Å. By the cell's stress and the host's bulk modulus, each atom of In would shrink the crystal by 1.3 Å³, or 6% of a mean atom's volume. This state has no moments, and no run started with one on the solute.", "On Pt the In would change the volume by +6.1 Å³, and has 3 Pt at 2.77 Å and 3 Te at 2.86 Å.", "No site between the atoms was calculated. Each cell was relaxed again after the In had been pushed 0.3 Å off its place, so that no symmetry could hold it. That gained no more than 0.02 eV. A lower form may still have been missed. Zero-point motion and the entropy of vibrations are left out.", "The remaining notes are on the crystal's structure and ground state.", "Learned potentials relaxed some other structures of this formula and put them higher, and DFT didn't calculate them, so one may still be lower."]}, "run_times": {"this_property": ["Choice of a supercell: 4 s on 16 vCPUs (AMD EPYC).", "r²SCAN+rVV10 single point (4 atoms, 1,800 k-points): 27 s on 16 vCPUs (AMD EPYC).", "r²SCAN+rVV10 single point, 6 runs: from 28 s (4 atoms, 1,800 k-points) to 3.0 min (48 atoms, 150 k-points) on 16 vCPUs (AMD EPYC), summing to 8.7 min.", "r²SCAN+rVV10 relaxation in a fixed cell, 6 runs (48 atoms, 16 k-points): from 51 s to 82 s (both of those: 5 steps) on 16 vCPUs (AMD EPYC), summing to 6.3 min.", "Together these used 4.1 vCPU-hours.", "Its runs, timed or not, include those on the perfect crystal, but not any shared ones behind its elements' energies and its competing phases."]}}